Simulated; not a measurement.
{"conductor": "IrAl (CsCl type)", "boundary": "Σ39 (752)[-111] symmetric tilt boundary", "disorientation_deg": 32.2, "series": ["The resistance of grain boundaries in IrAl (CsCl type): symmetric tilt about [-111]", "The resistance of the Σ39 (752)[-111] symmetric tilt boundary in cubic conductors"], "method": "Landauer transmission at zero bias between two semi-infinite perfect crystals, from plane-wave PAW DFT in our DFT code, in r²SCAN, PBEsol, LAK (the meta-GGA of Lebeda, Aschebrock and Kümmel) and PBEsol+SOC (with spin–orbit coupling), all on one structure. The junction's potential comes from a slab of 288 atoms, with about 15 Å or more of each crystal, k-points that span 57 Å or more, Fermi–Dirac occupations at 300 K and no search for lower electronic states. Each crystal's potential comes from a bulk run of its own. The plane waves fade out smoothly around 570 eV in r²SCAN, 330 eV in PBEsol, 570 eV in LAK and 330 eV in PBEsol+SOC. The conductance per area, G, is averaged over the electrons' energies at 300 K, with the atoms at rest, and is summed over 1,012 inequivalent k-points in r²SCAN, which the program refined. With G₁ and G₂ the perfect crystals' ballistic conductances, the specific resistance is 1/G − (1/G₁ + 1/G₂)/2, a formula that takes the arriving electrons' directions to be randomised. 1 fΩ m² is 10⁻¹⁵ Ω m². In r²SCAN, PBEsol, LAK and PBEsol+SOC we left out the program's second self-consistent run, at 300 K and on refined k-points.", "structure_found_by": "The clean boundary is flat, ordered and at 0 K. 1,972 trials on interatomic potentials, ranked by the learned potential PET-MAD, proposed its forms, at the crystal's own composition. r²SCAN relaxed the best in a periodic bicrystal, whose boundaries are about 13 Å apart, and this is the lowest that ended soundly, or the simplest that ties with it. It was then set between two perfect crystals at r²SCAN's lattice, which were held at the offset of that bicrystal's grains, and r²SCAN relaxed the 19 Å between them again, in a slab with about 7 Å or more of each.", "tests": "On 15 ordered grain boundaries in 11 conductors, 25 Å of each crystal in the slab changed the resistance by at most 0.5%. Relaxing a region about 10 Å thicker around each of those boundaries changed its resistance by at most 2%. As a second code, SIESTA with TBtrans repeated 200 of our smaller ordered boundaries in PBEsol, on the same structures and by the same formula. Of those, 95 had a guest, and 183 were drawn at random. It gave no result on 2 more. Our DFT code's whole resistance differed from SIESTA's by a median 1.3%, and by at most 20%.", "lab_check": "We found no usable measurement of the resistance of a boundary or fault in such a compound. On elemental metals' clean boundaries this method missed its lab check, as in earlier studies, since real polycrystals resisted up to several times as much.", "doubts": ["Some of these results are doubtful; see the notes after them."], "results": {"r²SCAN": {"specific_resistance_fOhm_m2": 9.54, "conductance_per_fOhm_m2": 0.07839, "perfect_crystal's_ballistic_conductance_per_fOhm_m2": 0.311, "percent_of_channels_reflected": 74.8, "program's_estimate_of_the_k_sum's_error_in_the_conductance_percent": 0.8}, "PBEsol": {"specific_resistance_fOhm_m2": 8.94, "conductance_per_fOhm_m2": 0.08332, "perfect_crystal's_ballistic_conductance_per_fOhm_m2": 0.327, "percent_of_channels_reflected": 74.5, "program's_estimate_of_the_k_sum's_error_in_the_conductance_percent": 0.8}, "LAK": {"specific_resistance_fOhm_m2": 10.9, "conductance_per_fOhm_m2": 0.06932, "perfect_crystal's_ballistic_conductance_per_fOhm_m2": 0.283, "percent_of_channels_reflected": 75.5, "program's_estimate_of_the_k_sum's_error_in_the_conductance_percent": 0.8}, "PBEsol+SOC": {"specific_resistance_fOhm_m2": 10.6, "conductance_per_fOhm_m2": 0.07225, "perfect_crystal's_ballistic_conductance_per_fOhm_m2": 0.308, "percent_of_channels_reflected": 76.6, "program's_estimate_of_the_k_sum's_error_in_the_conductance_percent": 0.9}}, "range_across_methods_as_percent_of_their_mean": 19.5, "resistivity_that_one_such_boundary_across_a_line_every_10_nm_would_add_uOhm_cm": {"r²SCAN": 95.4, "PBEsol": 89.4, "LAK": 109, "PBEsol+SOC": 106}, "copper_calculated_likewise": {"boundary": "Σ5 (210)[001] symmetric tilt boundary", "specific_resistance_fOhm_m2": {"r²SCAN": 0.142, "PBEsol": 0.14, "LAK": 0.146}, "this_boundary's_over_that": {"r²SCAN": 67, "PBEsol": 64, "LAK": 75}}, "the_boundary": {"about": "In r²SCAN, for the clean boundary in the periodic bicrystal. A bond joins unlike atoms within 3.24 Å. An atom is disturbed if its neighbours lie, as a root mean square, over a tenth of the shortest bond from their places in either grain.", "lattice_constants_A": [2.994, 2.994, 2.994], "energy_J_m2": 1.467, "excess_volume_A3_per_A2": 0.42, "repeat's_area_A2": 79.1, "the_boundary's_plane_is": "no mirror or glide plane", "disturbed_atoms_per_nm2": 37.9, "net_bonds_missing_per_nm2": 16.4, "shortest_distances_A": {"bicrystal": {"Al–Al": 2.64, "Al–Ir": 2.41, "Ir–Ir": 2.73}, "bulk": {"Al–Al": 2.99, "Al–Ir": 2.59, "Ir–Ir": 2.99}}}, "its_electrons": {"method": "r²SCAN", "percent_reflected_at_0.15_eV_below_the_Fermi_level_at_it_and_0.15_eV_above": [67, 75, 81], "least_and_most_Bader_charge_e": {"between_the_crystals": {"Al": [2.09, 2.33], "Ir": [-2.79, -1.99]}, "in_the_lower_crystal": {"Al": 2.33, "Ir": -2.33}}}, "structure": {"repeat_in_the_plane_A": [[5.1851, 0.0, 0.0], [0.0, 15.2644, 0.0]], "lower_crystal": {"fills_the_heights_below_A": 3.279, "vectors_A": [[-5.1851, 0.0, 0.0], [0.0, -15.2644, 0.0], [-1.7284, -6.458, 0.339]], "atoms_A": [["Ir", 0.857, 1.404, 6.499], ["Al", 1.721, 1.991, 8.872]]}, "atoms_between_A": [["Al", 3.437, 13.732, 3.431], ["Ir", 0.846, 13.734, 3.439], ["Al", 1.718, 7.271, 3.797], ["Ir", 4.309, 7.272, 3.795], ["Al", 5.17, 0.827, 4.121], ["Ir", 2.577, 0.824, 4.121], ["Al", 3.436, 9.611, 4.467], ["Ir", 0.847, 9.612, 4.459], ["Al", 1.724, 3.183, 4.815], ["Ir", 4.319, 3.174, 4.789], ["Al", 5.155, 11.959, 5.136], ["Ir", 2.563, 11.967, 5.121], ["Al", 3.444, 5.518, 5.506], ["Ir", 0.846, 5.522, 5.49], ["Al", 1.693, 14.318, 5.792], ["Ir", 4.292, 14.319, 5.778], ["Al", 5.163, 7.856, 6.207], ["Ir", 2.576, 7.854, 6.171], ["Ir", 0.844, 1.425, 6.473], ["Al", 3.442, 1.438, 6.505], ["Ir", 4.284, 10.201, 6.805], ["Al", 1.689, 10.183, 6.838], ["Ir", 2.598, 3.767, 7.154], ["Al", -0.004, 3.773, 7.219], ["Ir", 0.829, 12.546, 7.465], ["Al", 3.417, 12.538, 7.507], ["Ir", 4.289, 6.105, 7.874], ["Al", 1.706, 6.104, 7.911], ["Ir", 2.547, 14.918, 8.096], ["Al", 5.127, 14.925, 8.115], ["Ir", 0.818, 8.447, 8.524], ["Al", 3.426, 8.433, 8.652], ["Ir", 4.282, 2.026, 8.85], ["Al", 1.708, 2.042, 8.919], ["Ir", 2.558, 10.758, 9.146], ["Al", 5.138, 10.733, 9.209], ["Ir", 0.829, 4.348, 9.523], ["Al", 3.429, 4.418, 9.729], ["Ir", 4.274, 13.163, 9.778], ["Al", 1.693, 13.178, 9.833], ["Ir", 2.538, 6.727, 10.248], ["Al", 5.133, 6.593, 10.335], ["Ir", 0.779, 0.216, 10.383], ["Al", 3.339, 0.186, 10.436], ["Ir", 4.342, 8.974, 10.995], ["Ir", 2.565, 2.637, 11.294], ["Al", 1.767, 9.087, 11.394], ["Al", 5.144, 2.855, 11.407], ["Al", 3.47, 11.404, 11.395], ["Ir", 0.803, 11.478, 11.408], ["Ir", 2.443, 13.639, 12.212], ["Al", 1.637, 0.673, 12.593], ["Ir", 4.273, 0.701, 12.595], ["Al", 3.442, 6.885, 12.623], ["Ir", 0.826, 7.043, 12.648], ["Al", 5.022, 13.508, 12.683], ["Al", 1.641, 4.53, 12.989], ["Ir", 4.235, 4.417, 13.376], ["Ir", 2.51, 10.94, 13.55], ["Al", 5.079, 10.815, 13.557], ["Al", 0.055, 2.264, 14.159], ["Ir", 2.607, 2.217, 14.2], ["Al", 1.678, 8.701, 14.317], ["Ir", 4.283, 8.623, 14.465], ["Al", 3.365, 14.887, 14.645], ["Ir", 0.805, 14.984, 14.735], ["Al", 5.114, 6.249, 14.921], ["Ir", 2.498, 6.258, 15.011], ["Al", 1.681, 12.606, 15.172], ["Ir", 4.305, 12.563, 15.383], ["Al", 3.439, 3.976, 15.734], ["Ir", 0.844, 3.95, 15.784], ["Al", 0.059, 10.312, 16.133], ["Ir", 2.652, 10.307, 16.204], ["Al", 1.688, 1.523, 16.409], ["Ir", 4.289, 1.524, 16.459], ["Al", 3.435, 7.973, 16.719], ["Ir", 0.852, 7.975, 16.78], ["Al", 5.133, 14.399, 17.036], ["Ir", 2.547, 14.431, 17.078], ["Al", 1.723, 5.669, 17.406], ["Ir", 4.303, 5.666, 17.438], ["Al", 3.461, 12.102, 17.748], ["Ir", 0.872, 12.102, 17.79], ["Al", -0.02, 3.297, 18.081], ["Ir", 2.573, 3.303, 18.124], ["Al", 1.732, 9.744, 18.455], ["Ir", 4.335, 9.737, 18.515], ["Al", 3.427, 0.93, 18.763], ["Ir", 0.841, 0.942, 18.794], ["Ir", 2.588, 7.398, 19.145], ["Al", -0.001, 7.408, 19.121], ["Ir", 4.309, 13.861, 19.462], ["Al", 1.72, 13.862, 19.441], ["Al", 3.45, 5.055, 19.788], ["Ir", 0.853, 5.056, 19.806], ["Al", 0.008, 11.514, 20.129], ["Ir", 2.597, 11.518, 20.159], ["Al", 1.714, 2.703, 20.468], ["Ir", 4.308, 2.707, 20.477], ["Al", 3.46, 9.164, 20.829], ["Ir", 0.875, 9.162, 20.84], ["Al", -0.007, 0.359, 21.151], ["Ir", 2.586, 0.358, 21.153], ["Al", 1.727, 6.813, 21.497], ["Ir", 4.32, 6.811, 21.498], ["Al", 3.457, 13.276, 21.834], ["Ir", 0.862, 13.278, 21.828], ["Al", -0.001, 4.464, 22.174], ["Ir", 2.591, 4.466, 22.167], ["Al", 1.734, 10.928, 22.519], ["Ir", 4.328, 10.929, 22.512]], "upper_crystal": {"fills_the_heights_above_A": 22.679, "vectors_A": [[5.1851, 0.0, 0.0], [0.0, 15.2644, 0.0], [1.7284, 6.458, 0.339]], "atoms_A": [["Ir", 4.328, 13.861, 19.458], ["Al", 3.464, 13.273, 21.831]]}}, "notes_on_the_results": {"doubts": ["In r²SCAN, PBEsol, LAK and PBEsol+SOC: a crystal's potential in the slab strays from its bulk's by over 0.15 eV somewhere, so the slab may be too short.", "In the transmission's longer slab r²SCAN leaves a force of 0.16 eV/Å on a relaxed atom."]}, "run_times": ["r²SCAN relaxation between two leads, in our DFT code (196 atoms): 519 s on 32 vCPUs (AMD EPYC).", "r²SCAN transmission in our DFT code, in which at least one calculation stopped for want of memory: 396 s on 32 vCPUs (AMD EPYC).", "r²SCAN transmission in our DFT code (288 atoms): 1,263 s on one H100.", "PBEsol transmission in our DFT code (288 atoms): 11,742 s on 32 vCPUs (AMD EPYC).", "LAK transmission in our DFT code, in which at least one calculation stopped for want of memory: 446 s on 32 vCPUs (Intel Xeon).", "LAK transmission in our DFT code (288 atoms): 1,076 s on one H100.", "PBEsol+SOC transmission in our DFT code (288 atoms): 6,015 s on one H100."]}